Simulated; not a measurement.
{"step": "Ir(cyclo[CCH2CH2CHCHCH2CH2CH])(EtCp)* → Ir(EtCp)* + cyclo[CCH2CH2CHCHCH2CH2CH]*", "abbreviations": {"EtCp": "ethylcyclopentadienyl, C7H9"}, "face": "IrSi(011)", "about": "Part of a network of reactions for the thermal atomic layer deposition of IrSi on itself. The slab was cut from the crystal at rev-vdW-DF2's lattice (a = 5.556, b = 3.295, c = 6.265 Å), and is 7.4 Å thick, with its lowest 50% of atoms held and Si outermost. In rev-vdW-DF2 it had the lowest surface energy, by only 1 to 3%, of 38 endings of 9 low-index faces that aren't polar, each in its smallest cell, at chemical potentials midway between those of the film's equilibria with its two neighbouring solids. In rev-vdW-DF2's tests of this slab with Cl, CO and an adatom, a finer k-mesh than the energies' moved an energy of adsorption by up to 0.03 eV (1.6%), and more held layers by 0.07 eV (4.1%), where the percentages are of those energies' mean size.", "method": "Plane-wave PAW DFT in our DFT code. rev-vdW-DF2 made the structures and vibrations, from starts that learned potentials proposed, and r²SCAN+rVV10, optB88-vdW and RPBE are single points on those structures. optB88-vdW is close kin to rev-vdW-DF2, so their agreement shows little, and RPBE has no dispersion, so it binds large fragments too weakly. A star marks what is adsorbed. Each fragment is alone in its cell on a clean face, where a film that grows is crowded and rough. Energies are electronic, with no zero-point energy unless they say so. The slab is Ir48Si48, with its lowest 48 atoms held, in a cell of 1.57 nm² by 27.5 Å, with a dipole correction. Its k-mesh is 2×2 shifted for structures and 2×2 shifted for energies, which are extrapolated from a Gaussian smearing of 0.2 eV. Each energy had a search for lower electronic states. rev-vdW-DF2's also tested for a magnet, and the other methods have spin only where it found one. Wavenumbers are with the slab held still, so by the reduced mass the stretch of a bond to one of its atoms is too low, by up to about half where that atom is much the lighter. Reactants and products are each at their lowest found, and apart, from runs that aren't among those timed here. Atoms count as bonded within 1.22 times the sum of their covalent radii plus 0.1 Å, and hollows of different stacking aren't told apart.", "search": "The learned potential PET-MAD began 32 scans, and refined the lowest. Another learned potential climbed from 32 copies of the lowest tops. A second search began from a low pose of Ir(cyclo[CCH2CH2CHCHCH2CH2CH])(EtCp)* that DFT had relaxed. DFT tried 5 of the lowest paths, and a lower one may exist. Moves between sites and conformers are taken to be faster than the step. One calculator jumped between all these structures, which is the likely cause of any warning on its trajectory's energy.", "known_errors": ["Against 15 barriers of small molecules on Ru, Rh, Ir and NiAl, derived from measurements (three are those of functionals that match molecular beams, one of them RPBE), the mean absolute error was 0.41 eV (46% of the mean size) in rev-vdW-DF2, 0.50 (55%) in r²SCAN+rVV10, 0.35 (39%) in optB88-vdW and 0.16 (18%) in RPBE. On average rev-vdW-DF2 put the 7 from the gas 0.56 eV (77%) too low, the 5 splittings on the surface 0.29 eV (31%) too low and the 3 recombinations 0.28 eV (22%) too high. In rev-vdW-DF2, 29 differences between them of over 0.2 eV (0.87 on average) were 58% off, and 86% had the right sign. So rev-vdW-DF2 missed our pass mark (0.2 eV and 25%, with differences under 50% off and 85% right in sign). RPBE met it. Trends between faces are barely tested. No measured case had a halogen, a precursor or a large ligand, or was on Mo or a silicide.", "In all 26 whole reactions that were checked against tabulated enthalpies (of metal halides, carbonyls and RuO₄), all four methods put the way from the gaseous precursor to the film too far uphill, by a mean 1.6 to 1.9 eV a molecule (47% to 57% of the mean size). Their spread doesn't show this error, and how it's shared among the steps is unknown.", "A random 162 steps were searched again on PET-MAD alone, about three times as hard and from another seed. In rev-vdW-DF2 its top was over 0.1 eV lower (about 14% of a typical barrier) in 24, and that much higher in 11. Only 10 of the lower ones were converged saddles that lead to the products, and those were at most 0.5 eV lower.", "As a test of the program alone, VASP made r²SCAN+rVV10 single points on the same structures for 1099 steps of smaller fragments without spin. Its barriers differed from our DFT code's by a mean 0.004 eV (0.6% of their mean size), and by at most 0.03."], "outcome": "The top is a saddle that was converged on DFT's forces, with a negative curvature along its mode. DFT relaxations from its two sides gave the structures before and after it. Those could stop at 0.05 eV/Å, so either may be a shelf and no true minimum.", "top_above_the_reactants_eV": {"rev-vdW-DF2": 1.4, "r²SCAN+rVV10": 1.5, "optB88-vdW": 1.37, "RPBE": 1.23, "range": "0.27 eV, 20% of their mean size (0.13 eV without RPBE)"}, "reaction_energy_eV": {"rev-vdW-DF2": -0.86, "r²SCAN+rVV10": -1.15, "optB88-vdW": -0.69, "RPBE": -1.17, "range": "0.48 eV, 50% of their mean size (0.46 eV without RPBE)", "signs": "agree"}, "rates": {"about": "By transition-state theory, at kT/h over the highest in free energy of the top and the two sides, with no tunnelling, diffusion or count of equivalent paths. Where two fragments meet, a constant is per site, and is to be multiplied by both coverages. The adsorbate's atoms vibrate harmonically on a rigid slab, with imaginary modes and those under 50 cm⁻¹ raised to that, which understates the entropy of what is loosely bound.", "°C": [200, 300, 400], "forward": {"rev-vdW-DF2_zero_point_change_to_the_top_eV": -0.12, "rev-vdW-DF2_prefactor_over_the_top_at_300_°C_per_s": "1.6e+13", "log10_rate_constant_per_s": {"rev-vdW-DF2": [-0.6, 1.9, 3.6], "r²SCAN+rVV10": [-1.6, 1.0, 2.9], "optB88-vdW": [-0.2, 2.2, 3.9], "RPBE": [1.2, 3.4, 4.9], "range": [2.8, 2.4, 2.0], "range_without_RPBE": [1.4, 1.2, 1.0]}}, "backward": {"rev-vdW-DF2_zero_point_change_to_the_top_eV": -0.1, "rev-vdW-DF2_prefactor_over_the_top_at_300_°C_per_s": "1.4e+13", "log10_rate_constant_per_s": {"rev-vdW-DF2": [-9.9, -5.8, -3.0], "r²SCAN+rVV10": [-14.1, -9.3, -5.9], "optB88-vdW": [-7.7, -4.0, -1.4], "RPBE": [-11.4, -7.1, -4.0], "range": [6.4, 5.3, 4.5], "range_without_RPBE": [6.4, 5.3, 4.5]}}}, "in_rev-vdW-DF2": {"apart": {"Ir(cyclo[CCH2CH2CHCHCH2CH2CH])(EtCp)*": "Ir to 2 Ir and 2 Si; C to 1 Ir; C to 1 Si", "Ir(EtCp)*": "Ir to 2 Ir and 2 Si", "cyclo[CCH2CH2CHCHCH2CH2CH]*": "C to 1 Ir (×2); C to 1 Si (×2)"}, "along_the_path": {"before": {"eV_against_the_top_on_the_structures_mesh": -0.4, "parting_Ir1–C18_Å": 2.19, "bonded": "Ir to 2 Ir and 2 Si; C to 1 Si (×2); H to 1 Ir"}, "top": {"eV_against_the_top_on_the_structures_mesh": 0.0, "parting_Ir1–C18_Å": 2.63, "bonded": "Ir to 2 Ir and 2 Si; C to 1 Si (×3)"}, "after": {"eV_against_the_top_on_the_structures_mesh": -1.15, "parting_Ir1–C18_Å": 3.54, "bonded": "Ir to 2 Ir and 2 Si; C to 1 Si (×3)"}}, "at_the_top": {"bonds_to_the_slab_Å": {"Ir1–Si(s)": [2.42, 2.44], "Ir1–Ir(s)": [2.81, 2.91], "C18–Si(s)": [2.17], "C27–Si(s)": [2.03], "C29–Si(s)": [1.99]}, "own_bonds_Å": {"C2–C6": 1.53, "Ir1–C9": 2.29, "C6–C9": 1.5, "Ir1–C10": 2.24, "C9–C10": 1.44, "Ir1–C12": 2.19, "C10–C12": 1.45, "Ir1–C14": 2.23, "C12–C14": 1.43, "Ir1–C16": 2.23, "C9–C16": 1.44, "C14–C16": 1.44, "C18–C19": 1.35, "C19–C21": 1.51, "C21–C24": 1.56, "C24–C27": 1.54, "C27–H28": 1.15, "C27–C29": 1.55, "C29–C31": 1.55, "C18–C34": 1.51, "C31–C34": 1.55}, "bader_charge_e": -1.47, "bader_charges_e": {"Ir1": -0.12, "C2": 0.02, "C6": 0.08, "C9": -0.06, "C10": -0.1, "C12": -0.08, "C14": -0.08, "C16": -0.09, "C18": -0.43, "C19": -0.03, "C21": 0.04, "C24": 0.05, "C27": -0.55, "C29": -0.53, "C31": 0.04, "C34": 0.01}, "work_function_eV": {"clean": 4.95, "with_it": 3.7}, "d_band_centre_of_the_bonded_atoms_when_clean_eV": -2.11, "largest_move_of_a_slab_atom_Å": 0.46, "wavenumbers_cm-1": "170i 34 49 68 75 95 99 110 126 155 167 183 203 215 222 251 265 278 305 307 326 334 345 358 381 409 484 539 546 568 604 624 647 714 762 765 792 802 805 824 840 854 856 868 882 893 933 947 967 968 993 994 1028 1036 1040 1044 1047 1053 1055 1095 1147 1170 1185 1186 1202 1203 1245 1255 1273 1280 1291 1304 1307 1313 1324 1327 1351 1353 1365 1368 1407 1415 1422 1439 1446 1455 1458 1532 2390 2684 2894 2900 2901 2903 2915 2936 2937 2943 2951 2954 2987 3003 3003 3013 3096 3119 3132 3153", "structure_Å": "Ir1 0.00 0.00 1.67; C2 -0.17 -3.53 3.27; H3 -1.24 -3.68 3.05; H4 0.34 -3.39 2.30; H5 0.21 -4.46 3.73; C6 0.06 -2.34 4.19; H7 1.13 -2.23 4.42; H8 -0.44 -2.52 5.17; C9 -0.44 -1.03 3.66; C10 -1.67 -0.77 2.95; H11 -2.40 -1.51 2.65; C12 -1.80 0.66 2.74; H13 -2.61 1.15 2.21; C14 -0.68 1.30 3.35; H15 -0.48 2.37 3.37; C16 0.17 0.26 3.88; H17 1.12 0.42 4.38; C18 2.56 0.52 1.95; C19 2.98 1.66 2.56; H20 2.44 2.59 2.36; C21 4.22 1.81 3.41; H22 4.14 2.75 3.97; H23 4.27 1.01 4.17; C24 5.58 1.87 2.63; H25 6.40 1.83 3.37; H26 5.64 2.86 2.15; C27 5.82 0.81 1.54; H28 4.85 0.92 0.94; C29 5.84 -0.69 1.93; H30 6.72 -0.91 2.57; C31 4.57 -1.15 2.70; H32 4.61 -2.25 2.76; H33 4.63 -0.80 3.74; C34 3.16 -0.86 2.10; H35 2.44 -1.46 2.68; H36 3.13 -1.35 1.10; Ir(s) -0.82 0.79 -0.90; Ir(s) 1.11 -1.21 -0.73; Si(s) -1.14 -1.45 0.07; Si(s) 1.51 1.10 0.15; Si(s) 7.22 1.38 0.18; Si(s) 6.07 -1.67 0.20"}}, "run_times": ["a search for a fragment's poses with the learned potential PET-MAD (132 atoms): 1,171 s on 16 vCPUs (AMD EPYC).", "a search for a step's saddles with the learned potential PET-MAD, 2 runs (132 atoms): 2,584 to 3,235 s each on 16 vCPUs (AMD EPYC, Intel Xeon).", "rev-vdW-DF2 search for a saddle and its ends in our DFT code, with the learned potential PET-MAD choosing the steps, 2 runs (132 atoms): 1,587 to 26,517 s each on 16 vCPUs (AMD EPYC, Intel Xeon).", "rev-vdW-DF2 relaxation of a slab in our DFT code (96 atoms): 55 s on 16 vCPUs (AMD EPYC).", "rev-vdW-DF2 single point on a slab in our DFT code, with a search for lower electronic states, 3 runs (96 to 132 atoms): 26 to 1,299 s each on 16 vCPUs (AMD EPYC, Intel Xeon).", "r²SCAN+rVV10 single point on a slab in our DFT code, with a search for lower electronic states, 2 runs (96 to 132 atoms): 161 to 393 s each on 16 vCPUs (AMD EPYC, Intel Xeon).", "optB88-vdW single point on a slab in our DFT code, with a search for lower electronic states, 2 runs (96 to 132 atoms): 31 to 58 s each on 16 vCPUs (AMD EPYC).", "RPBE single point on a slab in our DFT code, with a search for lower electronic states, 2 runs (96 to 132 atoms): 26 to 52 s each on 16 vCPUs (AMD EPYC, Intel Xeon).", "searches for saddles and their ends with a learned potential, and not DFT (132 atoms): 40 s on one shared H100.", "rev-vdW-DF2 relaxation of a held top in our DFT code, with the learned potential PET-MAD choosing the steps (132 atoms): 831 s on 16 vCPUs (AMD EPYC).", "rev-vdW-DF2 force constants of an adsorbate by finite differences in our DFT code, 6 runs (132 atoms): 809 to 3,112 s each on 16 vCPUs (AMD EPYC, Intel Xeon)."]}